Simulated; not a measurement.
{"formula": "NiCu3Al4", "space_group": "P4/mmm", "property": "electric field gradients and quadrupole couplings", "method": {"name": "r²SCAN", "program": "dft", "known_error": "In our tests on 74 crystals, 83 quadrupole couplings of various elements lay typically 10% from the measured ones, and within 25% four times in five, though small ones can be far off."}, "caution": "Some of these results are doubtful; see the notes after them.", "values": {"sites": null}, "structure": {"cell": {"a": 2.921, "c": 11.789}, "sites": [["Ni", "1a", 0, 0, 0], ["Cu", "1b", 0, 0, 0.5], ["Cu", "2g", 0, 0, 0.246], ["Al", "2h", 0.5, 0.5, 0.1169], ["Al", "2h", 0.5, 0.5, 0.3719]], "relaxed_in": "r²SCAN", "starting_structure": "a calculated one from the Alexandria database"}, "ground_state": {"method": "r²SCAN", "program": "dft", "energy_above_hull_meV_per_atom": 47, "magnetic_order": "none"}, "notes_on_the_results": {"notes": ["The gradients are for atoms at rest. Vzz is the tensor's principal value of largest size, in 10²¹ V/m², and η its asymmetry. C_Q is the size of eQVzz/h, for ⁶³Cu, which has spin 3/2 and Q = −220 mb (Stone, IAEA, INDC(NDS)-0833, 2021). A site's number counts its element's sites in the structure's order. None is given as a value, since a gradient at Cu didn't settle.", "The gradient at Cu1 didn't settle, since its Vzz of about −0.11 changes by 0.19 on a coarser mesh of k-points.", "The gradient at Cu2 didn't settle, since its Vzz of about −0.29 changes by 0.13 on a coarser mesh of k-points.", "Vzz at other sites: Ni +0.69, Al1 +0.35, Al2 −0.06.", "At another element's site that isn't called unsure, a coarser mesh of k-points may change the gradient by up to a quarter, or by 0.04 × 10²¹ V/m² where it is small."]}, "run_times": {"this_property": ["r²SCAN single point with electric field gradients (8 atoms, 3,920 k-points): 13 s on 16 vCPUs (AMD EPYC).", "r²SCAN single point with electric field gradients (8 atoms, 1,936 k-points): 29 s on 4 vCPUs (AMD EPYC).", "Together these used 5.4 vCPU-minutes."]}}